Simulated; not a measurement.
{"formula": "Fe(H2PO2)3", "space_group": "R-3", "property": "infrared spectrum", "method": {"name": "r²SCAN+rVV10, from the harmonic vibrations at Γ and the Born charges, with those charges from Berry phases, and with the electronic permittivity in HSE06", "program": "dft", "known_error": "In our tests of r²SCAN on 200 measured infrared and Raman lines of 41 crystals, half of the frequencies were within 1.6% and nine in ten within 7%, soft ones worst, but no intensity was compared with a measurement; none of those tests was on a magnet."}, "notes": ["In our tests HSE06's electronic permittivity was 5% below the measured one in MnO, and 7 to 25% below PBEsol+U's in four oxides.", "By symmetry, the optical modes are 15Ag + 15Eg, seen in Raman spectra alone; and 16Au + 16Eu, seen in infrared spectra alone.", "Only a few kinds of bond are examined in naming a mode's motion, so it may also stretch others.", "The lines are at their harmonic, transverse frequencies. Stability away from Γ wasn't calculated. Intensities are areas, averaged over directions and for a mole of the formula as it's written. A relative one has the largest as 100, and is null where symmetry forbids the line. Brackets give the direction of the field that is absorbed. Only the main shares of the kinetic energy are given.", "Harmonic stretches of bonds to H lie several per cent above the real ones.", "The remaining notes are on the crystal's structure and ground state.", "Without a U, the gap in r²SCAN+rVV10 of a compound with moments on an open d shell can be several times too narrow.", "r²SCAN+rVV10 can choose the wrong magnetic order, or give one to a crystal that really has none."], "caution": "Some of these results are doubtful; see the notes after them.", "values": {"infrared_active_lines": 32, "strongest_line_cm-1": 1050, "its_intensity_km_per_mol": 2141, "total_intensity_km_per_mol": 8649, "highest_polar_longitudinal_frequency_cm-1": 2508, "lines": [{"frequency_cm-1": 69, "symmetry": "Eu (⊥ c)", "relative_intensity": 0, "raman_active": false, "kinetic_energy": "O 46%, Fe 38%"}, {"frequency_cm-1": 98, "symmetry": "Eg", "relative_intensity": null, "raman_active": true, "kinetic_energy": "O 80%, P 19%", "motion": "shifts H₂PO₂ groups"}, {"frequency_cm-1": 112, "symmetry": "Au (∥ c)", "relative_intensity": 0, "raman_active": false, "kinetic_energy": "P 57%, O 36%", "motion": "shifts H₂PO₂ groups"}, {"frequency_cm-1": 117, "symmetry": "Ag", "relative_intensity": null, "raman_active": true, "kinetic_energy": "O 55%, P 42%", "motion": "shifts H₂PO₂ groups"}, {"frequency_cm-1": 138, "symmetry": "Eu (⊥ c)", "relative_intensity": 0, "raman_active": false, "kinetic_energy": "O 70%, P 27%", "motion": "shifts H₂PO₂ groups"}, {"frequency_cm-1": 152, "symmetry": "Au (∥ c)", "relative_intensity": 0, "raman_active": false, "kinetic_energy": "O 62%, P 24%", "motion": "turns H₂PO₂ groups"}, {"frequency_cm-1": 160, "symmetry": "Eu (⊥ c)", "relative_intensity": 0, "raman_active": false, "kinetic_energy": "P 51%, O 30%", "motion": "shifts H₂PO₂ groups"}, {"frequency_cm-1": 168, "symmetry": "Eg", "relative_intensity": null, "raman_active": true, "kinetic_energy": "P 52%, O 44%", "motion": "shifts H₂PO₂ groups"}, {"frequency_cm-1": 178, "symmetry": "Ag", "relative_intensity": null, "raman_active": true, "kinetic_energy": "O 72%, P 22%", "motion": "turns H₂PO₂ groups"}, {"frequency_cm-1": 182, "symmetry": "Au (∥ c)", "relative_intensity": 0, "raman_active": false, "kinetic_energy": "O 43%, P 28%, Fe 27%"}, {"frequency_cm-1": 215, "symmetry": "Eg", "relative_intensity": null, "raman_active": true, "kinetic_energy": "P 54%, O 41%", "motion": "shifts H₂PO₂ groups"}, {"frequency_cm-1": 217, "symmetry": "Ag", "relative_intensity": null, "raman_active": true, "kinetic_energy": "O 67%, P 31%", "motion": "shifts H₂PO₂ groups"}, {"frequency_cm-1": 219, "symmetry": "Eu (⊥ c)", "relative_intensity": 0, "raman_active": false, "kinetic_energy": "O 59%, Fe 23%", "motion": "turns H₂PO₂ groups"}, {"frequency_cm-1": 239, "symmetry": "Ag", "relative_intensity": null, "raman_active": true, "kinetic_energy": "P 67%, O 22%", "motion": "shifts H₂PO₂ groups"}, {"frequency_cm-1": 244, "symmetry": "Eg", "relative_intensity": null, "raman_active": true, "kinetic_energy": "O 62%, P 33%", "motion": "turns H₂PO₂ groups"}, {"frequency_cm-1": 253, "symmetry": "Au (∥ c)", "relative_intensity": 20, "raman_active": false, "kinetic_energy": "Fe 56%, O 40%"}, {"frequency_cm-1": 256, "symmetry": "Eu (⊥ c)", "relative_intensity": 3, "raman_active": false, "kinetic_energy": "Fe 30%, P 29%, O 27%"}, {"frequency_cm-1": 281, "symmetry": "Eg", "relative_intensity": null, "raman_active": true, "kinetic_energy": "O 82%", "motion": "turns H₂PO₂ groups"}, {"frequency_cm-1": 285, "symmetry": "Au (∥ c)", "relative_intensity": 2, "raman_active": false, "kinetic_energy": "Fe 44%, O 25%, P 21%"}, {"frequency_cm-1": 323, "symmetry": "Eg", "relative_intensity": null, "raman_active": true, "kinetic_energy": "O 65%, H 22%", "motion": "turns H₂PO₂ groups"}, {"frequency_cm-1": 330, "symmetry": "Eu (⊥ c)", "relative_intensity": 38, "raman_active": false, "kinetic_energy": "O 54%, Fe 34%", "motion": "stretches Fe–O"}, {"frequency_cm-1": 352, "symmetry": "Eu (⊥ c)", "relative_intensity": 8, "raman_active": false, "kinetic_energy": "O 56%, Fe 30%", "motion": "stretches Fe–O"}, {"frequency_cm-1": 354, "symmetry": "Au (∥ c)", "relative_intensity": 15, "raman_active": false, "kinetic_energy": "O 69%, Fe 20%", "motion": "turns H₂PO₂ groups"}, {"frequency_cm-1": 366, "symmetry": "Au (∥ c)", "relative_intensity": 4, "raman_active": false, "kinetic_energy": "O 75%", "motion": "turns H₂PO₂ groups"}, {"frequency_cm-1": 369, "symmetry": "Ag", "relative_intensity": null, "raman_active": true, "kinetic_energy": "O 75%, H 18%", "motion": "turns H₂PO₂ groups"}, {"frequency_cm-1": 392, "symmetry": "Ag", "relative_intensity": null, "raman_active": true, "kinetic_energy": "O 80%", "motion": "turns H₂PO₂ groups"}, {"frequency_cm-1": 445, "symmetry": "Eg", "relative_intensity": null, "raman_active": true, "kinetic_energy": "O 69%, P 27%", "motion": "bends H₂PO₂ groups"}, {"frequency_cm-1": 454, "symmetry": "Eu (⊥ c)", "relative_intensity": 10, "raman_active": false, "kinetic_energy": "O 63%, P 28%", "motion": "bends H₂PO₂ groups"}, {"frequency_cm-1": 459, "symmetry": "Ag", "relative_intensity": null, "raman_active": true, "kinetic_energy": "O 65%, P 33%", "motion": "bends H₂PO₂ groups"}, {"frequency_cm-1": 464, "symmetry": "Au (∥ c)", "relative_intensity": 0, "raman_active": false, "kinetic_energy": "O 57%, P 28%", "motion": "bends H₂PO₂ groups"}, {"frequency_cm-1": 790, "symmetry": "Eu (⊥ c)", "relative_intensity": 19, "raman_active": false, "kinetic_energy": "H 70%, P 17%", "motion": "bends H₂PO₂ groups"}, {"frequency_cm-1": 798, "symmetry": "Au (∥ c)", "relative_intensity": 0, "raman_active": false, "kinetic_energy": "H 69%, P 18%", "motion": "bends H₂PO₂ groups"}, {"frequency_cm-1": 801, "symmetry": "Ag", "relative_intensity": null, "raman_active": true, "kinetic_energy": "H 70%, P 15%", "motion": "bends H₂PO₂ groups"}, {"frequency_cm-1": 809, "symmetry": "Eg", "relative_intensity": null, "raman_active": true, "kinetic_energy": "H 71%, P 16%", "motion": "bends H₂PO₂ groups"}, {"frequency_cm-1": 940, "symmetry": "Eu (⊥ c)", "relative_intensity": 0, "raman_active": false, "kinetic_energy": "H 95%", "motion": "bends H₂PO₂ groups"}, {"frequency_cm-1": 949, "symmetry": "Au (∥ c)", "relative_intensity": 0, "raman_active": false, "kinetic_energy": "H 96%", "motion": "bends H₂PO₂ groups"}, {"frequency_cm-1": 952, "symmetry": "Ag", "relative_intensity": null, "raman_active": true, "kinetic_energy": "H 94%", "motion": "bends H₂PO₂ groups"}, {"frequency_cm-1": 957, "symmetry": "Eg", "relative_intensity": null, "raman_active": true, "kinetic_energy": "H 94%", "motion": "bends H₂PO₂ groups"}, {"frequency_cm-1": 1008, "symmetry": "Au (∥ c)", "relative_intensity": 0, "raman_active": false, "kinetic_energy": "O 73%, P 23%", "motion": "stretches P–O symmetrically"}, {"frequency_cm-1": 1029, "symmetry": "Eu (⊥ c)", "relative_intensity": 64, "raman_active": false, "kinetic_energy": "O 72%, P 22%", "motion": "stretches P–O symmetrically"}, {"frequency_cm-1": 1035, "symmetry": "Eg", "relative_intensity": null, "raman_active": true, "kinetic_energy": "O 74%, P 22%", "motion": "stretches P–O symmetrically"}, {"frequency_cm-1": 1050, "symmetry": "Au (∥ c)", "relative_intensity": 100, "raman_active": false, "kinetic_energy": "H 66%, P 27%", "motion": "bends H₂PO₂ groups"}, {"frequency_cm-1": 1058, "symmetry": "Eg", "relative_intensity": null, "raman_active": true, "kinetic_energy": "H 57%, P 28%", "motion": "bends H₂PO₂ groups"}, {"frequency_cm-1": 1062, "symmetry": "Eu (⊥ c)", "relative_intensity": 5, "raman_active": false, "kinetic_energy": "H 74%, P 17%", "motion": "bends H₂PO₂ groups"}, {"frequency_cm-1": 1071, "symmetry": "Ag", "relative_intensity": null, "raman_active": true, "kinetic_energy": "O 80%, P 18%", "motion": "stretches P–O symmetrically"}, {"frequency_cm-1": 1091, "symmetry": "Ag", "relative_intensity": null, "raman_active": true, "kinetic_energy": "H 92%", "motion": "bends H₂PO₂ groups"}, {"frequency_cm-1": 1099, "symmetry": "Au (∥ c)", "relative_intensity": 82, "raman_active": false, "kinetic_energy": "O 52%, H 26%, P 22%", "motion": "stretches P–O antisymmetrically"}, {"frequency_cm-1": 1107, "symmetry": "Eg", "relative_intensity": null, "raman_active": true, "kinetic_energy": "H 41%, O 40%, P 19%", "motion": "stretches P–O antisymmetrically"}, {"frequency_cm-1": 1109, "symmetry": "Au (∥ c)", "relative_intensity": 0, "raman_active": false, "kinetic_energy": "H 93%", "motion": "bends H₂PO₂ groups"}, {"frequency_cm-1": 1114, "symmetry": "Eu (⊥ c)", "relative_intensity": 0, "raman_active": false, "kinetic_energy": "O 57%, P 26%, H 17%", "motion": "stretches P–O antisymmetrically"}, {"frequency_cm-1": 1122, "symmetry": "Eu (⊥ c)", "relative_intensity": 5, "raman_active": false, "kinetic_energy": "H 92%", "motion": "bends H₂PO₂ groups"}, {"frequency_cm-1": 1137, "symmetry": "Eg", "relative_intensity": null, "raman_active": true, "kinetic_energy": "H 89%", "motion": "bends H₂PO₂ groups"}, {"frequency_cm-1": 1143, "symmetry": "Ag", "relative_intensity": null, "raman_active": true, "kinetic_energy": "H 96%", "motion": "bends H₂PO₂ groups"}, {"frequency_cm-1": 1204, "symmetry": "Ag", "relative_intensity": null, "raman_active": true, "kinetic_energy": "O 58%, P 40%", "motion": "stretches P–O antisymmetrically"}, {"frequency_cm-1": 2463, "symmetry": "Au (∥ c)", "relative_intensity": 0, "raman_active": false, "kinetic_energy": "H 97%", "motion": "stretches P–H"}, {"frequency_cm-1": 2464, "symmetry": "Eu (⊥ c)", "relative_intensity": 18, "raman_active": false, "kinetic_energy": "H 97%", "motion": "stretches P–H"}, {"frequency_cm-1": 2474, "symmetry": "Ag", "relative_intensity": null, "raman_active": true, "kinetic_energy": "H 97%", "motion": "stretches P–H"}, {"frequency_cm-1": 2479, "symmetry": "Eg", "relative_intensity": null, "raman_active": true, "kinetic_energy": "H 97%", "motion": "stretches P–H"}, {"frequency_cm-1": 2504, "symmetry": "Ag", "relative_intensity": null, "raman_active": true, "kinetic_energy": "H 96%", "motion": "stretches P–H"}, {"frequency_cm-1": 2504, "symmetry": "Eg", "relative_intensity": null, "raman_active": true, "kinetic_energy": "H 97%", "motion": "stretches P–H"}, {"frequency_cm-1": 2506, "symmetry": "Eu (⊥ c)", "relative_intensity": 7, "raman_active": false, "kinetic_energy": "H 97%", "motion": "stretches P–H"}, {"frequency_cm-1": 2508, "symmetry": "Au (∥ c)", "relative_intensity": 0, "raman_active": false, "kinetic_energy": "H 97%", "motion": "stretches P–H"}]}, "structure": {"cell": {"a": 10.761, "c": 9.707}, "sites": [["Fe", "3a", 0, 0, 0], ["Fe", "3b", 0, 0, 0.5], ["H", "18f", 0, 0.3409, 0.4187], ["H", "18f", 0.0698, 0.5049, 0.9046], ["P", "18f", 0.0129, 0.8057, 0.2461], ["O", "18f", 0.0432, 0.1702, 0.6182], ["O", "18f", 0.0538, 0.1739, 0.8839]], "relaxed_in": "r²SCAN+rVV10", "starting_structure": "a measured one from the Crystallography Open Database"}, "ground_state": {"method": "r²SCAN+rVV10", "program": "dft", "energy_above_hull_meV_per_atom": 107, "magnetic_order": "ferrimagnetic"}, "notes_on_the_results": {"notes": ["The second strongest line, at 1099 cm⁻¹, is 82% as strong as the strongest, so a small error could make them change places.", "The Born charges, as means over directions and each element's atoms, are 3.90 for Fe, −0.22 for H, 2.73 for P and −1.80 for O. A line's dipole needn't follow from the mean Born charges, since their principal values run from 3.39 to 4.93 for Fe, from 1.68 to 3.81 for P and from −3.17 to −1.04 for O.", "The remaining notes are on the crystal's structure and ground state.", "Its volume ends 8% smaller than in the measured structure from which it began. The calculation leaves out thermal and zero-point expansion.", "Its opposed Fe moments are equal, as in an antiferromagnet, and it counts as ferrimagnetic only because no symmetry relates their sites."]}, "run_times": {"this_property": ["r²SCAN+rVV10 finite-difference Γ-point phonons with their ground state (32 atoms, 54 k-points, spin-polarised): 17 min on 16 vCPUs (Intel Xeon).", "r²SCAN+rVV10 single point with Berry-phase polarisation, 33 runs (32 atoms, 4×4×4 k-mesh, spin-polarised): 7 to 56 s each on 16 vCPUs, summing to 16 min.", "HSE06 single point (32 atoms, 3×3×3 k-mesh, spin-polarised): 21 s on 16 vCPUs (AMD EPYC).", "HSE06 DFPT permittivity and Born charges with their ground state (32 atoms, 3×3×3 k-mesh, further k-points of its own for the field's response, spin-polarised): 5.1 min on 32 vCPUs (Intel Xeon).", "Together these used 12 vCPU-hours."]}}